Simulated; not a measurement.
{"series": "A molecule parts over two of the surface's atoms (the etchant: HF; the proton's relay: none; the surface: bare anatase TiO₂(101); the atoms to which its halves are drawn: Ti and O; the earlier steps' gas: HF)", "what_changes": "the number of earlier steps on that atom", "about": "These values are gathered from the members' own records, and the series may have further members that aren't given here. A pair of members is compared in the methods that have both. The methods disagree on it if two put it in opposite orders, each by more than any stated margin, and it's otherwise too close to tell if one is within that margin. Signs are counted likewise. A percentage is null where the mean size is within the margin. Agreement between methods doesn't show that they're right.", "quantities": [{"quantity": "the barrier from the lowest earlier minimum on the surface to the saddle, in eV", "methods_and_checks": ["Plane-wave PAW DFT on slabs in the DFT code, with no zero-point terms. A learned potential proposed the structures, r²SCAN+rVV10 converged them, and any other method is a single point on those. This sort of step hasn't been checked against measurements. Where 17 saddles from the same search were set against experiments, mostly for small molecules on silicon and metals, r²SCAN+rVV10's energy from the gas was off by 0.38 eV on average (70% of their mean size), and too low in 16. RPBE has no dispersion term, so can put a state that dispersion binds, as it does a large adsorbed molecule, far too high. The methods' agreement is therefore also counted without it."]}, {"quantity": "the largest rise on the whole way from the reactants to the products, any desorption included, in eV", "methods_and_checks": ["Plane-wave PAW DFT on slabs in the DFT code, with no zero-point terms. A learned potential proposed the structures, r²SCAN+rVV10 converged them, and any other method is a single point on those. This sort of step hasn't been checked against measurements. Where 17 saddles from the same search were set against experiments, mostly for small molecules on silicon and metals, r²SCAN+rVV10's energy from the gas was off by 0.38 eV on average (70% of their mean size), and too low in 16. RPBE has no dispersion term, so can put a state that dispersion binds, as it does a large adsorbed molecule, far too high. The methods' agreement is therefore also counted without it."]}, {"quantity": "the saddle's energy from the gas, in eV", "methods_and_checks": ["Plane-wave PAW DFT on slabs in the DFT code, with no zero-point terms. A learned potential proposed the structures, r²SCAN+rVV10 converged them, and any other method is a single point on those. This sort of step hasn't been checked against measurements. Where 17 saddles from the same search were set against experiments, mostly for small molecules on silicon and metals, r²SCAN+rVV10's energy from the gas was off by 0.38 eV on average (70% of their mean size), and too low in 16. RPBE has no dispersion term, so can put a state that dispersion binds, as it does a large adsorbed molecule, far too high. The methods' agreement is therefore also counted without it."], "agreement": {"margin": 0.03, "all methods but RPBE": {"on_each_pair's_order": {"agree": 5, "disagree": 1}}, "all methods": {"on_each_pair's_order": {"agree": 4, "disagree": 1, "too_close_to_tell": 1}}, "HSE06-D3(BJ) against r²SCAN+rVV10": {"on_each_pair's_order": {"agree": 6, "disagree": 0}, "mean_difference": 0.178, "mean_absolute_difference_as_percent_of_the_mean_size": 64.5}, "rev-vdW-DF2 against r²SCAN+rVV10": {"on_each_pair's_order": {"agree": 5, "disagree": 1}, "mean_difference": 0.055, "mean_absolute_difference_as_percent_of_the_mean_size": 21.8}, "ωB97M-V against r²SCAN+rVV10": {"on_each_pair's_order": {"agree": 6, "disagree": 0}, "mean_difference": 0.158, "mean_absolute_difference_as_percent_of_the_mean_size": 57.3}, "RPBE against r²SCAN+rVV10": {"on_each_pair's_order": {"agree": 4, "disagree": 1, "too_close_to_tell": 1}, "mean_difference": 0.328, "mean_absolute_difference_as_percent_of_the_mean_size": 119.1}}}, {"quantity": "the adsorption energy, in eV", "methods_and_checks": ["Plane-wave PAW DFT on slabs in the DFT code, with no zero-point terms. A learned potential proposed the structures, r²SCAN+rVV10 converged them, and any other method is a single point on those. This sort of step hasn't been checked against measurements. Where 17 saddles from the same search were set against experiments, mostly for small molecules on silicon and metals, r²SCAN+rVV10's energy from the gas was off by 0.38 eV on average (70% of their mean size), and too low in 16. RPBE has no dispersion term, so can put a state that dispersion binds, as it does a large adsorbed molecule, far too high. The methods' agreement is therefore also counted without it."]}, {"quantity": "the reaction energy, in eV"}]}